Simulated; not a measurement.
{"material": "amorphous Dy₀.₇Hf₀.₃O₁.₆₅ on GaN", "family": "amorphous insulators on GaN and silicon carbide", "design": {"channel": "GaN", "host": "Dy", "guest": "Hf", "share": 0.3, "nitrogen": 0}, "what": "one cell of amorphous Dy₀.₇Hf₀.₃O₁.₆₅", "formula": "Dy26Hf11O61", "method": "Quenched from the melt with the learned potential PET-MAD, which also gave the vibrations, and relaxed with its cell in r²SCAN (our DFT code). The gap with vibrations is from one snapshot, so its difference from the gap at rest is noisy. A gap is at Γ. It passes over one filled level for every 20 anions, and up to as many empty ones that are spread over fewer than ten atoms. The optical permittivity is from r²SCAN in VASP.", "check_against_measurements": {"summary": "Barriers for holes were compared with 18 photoemission values from three groups, mostly of simple oxides on GaN. A change of insulator within one group's values was 0.63 eV off, against 1.03 eV for predicting no change, but among the metal oxides alone it was hardly better than predicting no change. Barriers for electrons failed the same check (1.6 eV off, no better than no change), and oxynitrides, the interface's own dipole and the other properties are unchecked.", "properties": {"barrier for holes": {"bar": "missed, with an error in a change of 0.63 eV, where 0.5 was allowed and predicting no change gives 1.03", "least_change_taken_as_resolved": "0.65 eV"}}, "failed": {"barrier for electrons": "an error in a change of 1.63 eV, against a bar of 0.50 and 1.60 for predicting no change"}}, "known_limit": "Against 12 measured cases on GaN and SiC, ten of this method's conduction edges were within about 0.8 eV, as often high as low. MgO's was about 3 eV too low, and that of an oxide of Al and Ti 1.5 eV too high. So a change in the barrier for electrons between insulators was no better than predicting none. Where our DFT code holds a lanthanide's 4f shell in the core, it uses pslibrary's PAW files with an added f projector. That projector was set by agreement with VASP, so a repeat in VASP isn't wholly independent.", "caveats": ["The learned potential treated Dy as Y. DFT has Dy with its 4f shell in the core, so the edges leave out any 4f levels.", "By our own rule, a cell is partly crystallised if its cations' strongest Bragg peak is over half a perfect crystal's. Glassy ones have 0.15 to 0.4 of it, and some lie between.", "The hybrid's gaps of these glasses can miss those of real films by about 2 eV either way. Silica's is 9.9 eV against a measured 8.9 (Afanas'ev and Stesmans, 2000), and MgO's barriers on GaN are 2.3 eV for holes and 0.1 for electrons, against a measured 1.2 and 2.8 (Supardan and colleagues, 2019)."], "quench_ps": 14.1, "partly_crystallised": true, "density_g_cm3": 8.38, "optical_permittivity_zz": 3.766, "gap_ev": {"r2scan": 4.196, "hse06": 5.217, "dielectric_dependent_pbe0": 6.095, "dielectric_dependent_pbe0_with_vibrations": 5.924}, "cations": {"Dy": {"anions_around": 6.269, "median_bond_angstrom": 2.286}, "Hf": {"anions_around": 6.0, "median_bond_angstrom": 2.102}}, "largest_force_left_ev_angstrom": 0.02, "structure_from_learned_potential": {"lattice_angstrom": [[11.25, 0.0, 0.0], [0.0, 11.25, 0.0], [0.0, 0.0, 11.25]], "sites_fractional": [["O", 0.1151, 0.4631, 0.7752], ["Hf", 0.8515, 0.8481, 0.0132], ["O", 0.5624, 0.2712, 0.2133], ["O", 0.5753, 0.5895, 0.6651], ["Dy", 0.738, 0.8674, 0.5138], ["Hf", 0.2176, 0.8413, 0.8329], ["O", 0.2188, 0.4208, 0.3338], ["Dy", 0.5386, 0.6188, 0.4693], ["O", 0.4511, 0.9842, 0.1077], ["O", 0.9231, 0.8033, 0.5622], ["Dy", 0.2429, 0.1074, 0.3259], ["O", 0.1736, 0.763, 0.4961], ["O", 0.1849, 0.719, 0.9585], ["O", 0.2241, 0.4602, 0.007], ["O", 0.4981, 0.4947, 0.0432], ["Dy", 0.2149, 0.6226, 0.3674], ["Dy", 0.0449, 0.3566, 0.441], ["Dy", 0.6986, 0.3872, 0.3148], ["O", 0.3856, 0.2236, 0.4039], ["Dy", 0.0529, 0.1024, 0.9247], ["O", 0.9129, 0.9731, 0.8839], ["O", 0.7222, 0.9684, 0.0181], ["Hf", 0.6146, 0.6093, 0.1217], ["Dy", 0.0558, 0.5662, 0.9401], ["O", 0.6792, 0.2567, 0.4641], ["O", 0.435, 0.2686, 0.9482], ["O", 0.3906, 0.8133, 0.8943], ["O", 0.5445, 0.8355, 0.6324], ["O", 0.9606, 0.9511, 0.119], ["Hf", 0.5969, 0.337, 0.6197], ["Hf", 0.3446, 0.3742, 0.4902], ["O", 0.7312, 0.6854, 0.4643], ["Dy", 0.3809, 0.8477, 0.2353], ["O", 0.1951, 0.962, 0.9739], ["O", 0.1021, 0.9709, 0.7455], ["O", 0.4056, 0.9901, 0.365], ["O", 0.8706, 0.4831, 0.3733], ["O", 0.2109, 0.193, 0.8423], ["O", 0.3267, 0.5512, 0.522], ["Hf", 0.5427, 0.0145, 0.6708], ["Dy", 0.8907, 0.6022, 0.198], ["Dy", 0.3438, 0.6234, 0.0174], ["Dy", 0.0454, 0.8842, 0.4195], ["O", 0.0712, 0.542, 0.5041], ["O", 0.3092, 0.7719, 0.6887], ["O", 0.7053, 0.2573, 0.9764], ["Hf", 0.4691, 0.6985, 0.7594], ["O", 0.5314, 0.4239, 0.4691], ["Dy", 0.9252, 0.1142, 0.2294], ["Dy", 0.1199, 0.8298, 0.113], ["O", 0.7333, 0.4642, 0.111], ["O", 0.9895, 0.7074, 0.3316], ["O", 0.3721, 0.0353, 0.651], ["O", 0.7963, 0.9747, 0.6753], ["O", 0.4861, 0.732, 0.1174], ["O", 0.007, 0.2217, 0.0725], ["O", 0.4045, 0.7407, 0.3955], ["Dy", 0.3467, 0.0995, 0.9949], ["Dy", 0.7389, 0.5867, 0.7891], ["O", 0.8405, 0.7604, 0.8465], ["O", 0.8703, 0.0068, 0.4045], ["O", 0.0759, 0.7384, 0.7659], ["Dy", 0.9303, 0.3797, 0.733], ["O", 0.6223, 0.0231, 0.4976], ["O", 0.42, 0.3335, 0.6611], ["Hf", 0.8648, 0.3369, 0.0336], ["O", 0.9441, 0.2594, 0.578], ["Dy", 0.1557, 0.3421, 0.1536], ["Hf", 0.5629, 0.329, 0.0503], ["O", 0.7238, 0.3993, 0.7183], ["O", 0.0699, 0.2109, 0.3127], ["O", 0.974, 0.7113, 0.0602], ["O", 0.882, 0.5661, 0.6554], ["O", 0.3536, 0.5699, 0.8123], ["Hf", 0.9423, 0.8626, 0.738], ["O", 0.8778, 0.476, 0.9034], ["Dy", 0.2003, 0.1262, 0.651], ["O", 0.9072, 0.2288, 0.8621], ["Dy", 0.7445, 0.0972, 0.865], ["O", 0.1964, 0.2994, 0.5587], ["O", 0.2614, 0.1812, 0.1406], ["O", 0.1839, 0.9238, 0.2691], ["O", 0.1736, 0.0175, 0.4936], ["O", 0.8165, 0.2651, 0.2059], ["Dy", 0.8024, 0.1334, 0.5476], ["Dy", 0.3298, 0.8777, 0.5208], ["Hf", 0.9036, 0.6225, 0.4908], ["Dy", 0.2992, 0.3763, 0.8331], ["O", 0.993, 0.4603, 0.1122], ["Dy", 0.5561, 0.8724, 0.9886], ["O", 0.7466, 0.7303, 0.1126], ["O", 0.6078, 0.5663, 0.2874], ["O", 0.5941, 0.6877, 0.8919], ["O", 0.6443, 0.1709, 0.6861], ["Dy", 0.183, 0.6127, 0.6526], ["O", 0.5592, 0.0107, 0.8455], ["Dy", 0.5391, 0.1295, 0.353], ["O", 0.2513, 0.695, 0.1871]]}, "structure_after_r2scan": {"lattice_angstrom": [[11.291, 0.008, 0.097], [0.008, 11.104, 0.088], [0.097, 0.088, 11.324]], "sites_fractional": [["O", 0.1144, 0.4624, 0.7779], ["Hf", 0.8507, 0.8515, 0.0075], ["O", 0.5613, 0.2731, 0.217], ["O", 0.5739, 0.5743, 0.6654], ["Dy", 0.7461, 0.8715, 0.5078], ["Hf", 0.2175, 0.8392, 0.8325], ["O", 0.2185, 0.4201, 0.3357], ["Dy", 0.541, 0.623, 0.4701], ["O", 0.4475, 0.982, 0.099], ["O", 0.9274, 0.8019, 0.5615], ["Dy", 0.2447, 0.1115, 0.3275], ["O", 0.176, 0.7635, 0.496], ["O", 0.184, 0.7177, 0.9601], ["O", 0.2216, 0.4597, 0.0069], ["O", 0.499, 0.4945, 0.048], ["Dy", 0.2192, 0.6221, 0.368], ["Dy", 0.0486, 0.356, 0.4448], ["Dy", 0.7003, 0.3877, 0.3146], ["O", 0.3847, 0.2225, 0.4108], ["Dy", 0.0481, 0.0989, 0.9305], ["O", 0.9082, 0.976, 0.8756], ["O", 0.7195, 0.9706, 0.0151], ["Hf", 0.6147, 0.6093, 0.1247], ["Dy", 0.0549, 0.5672, 0.9398], ["O", 0.6796, 0.2622, 0.4674], ["O", 0.4333, 0.2689, 0.9504], ["O", 0.3897, 0.8081, 0.8917], ["O", 0.5405, 0.8291, 0.6252], ["O", 0.9624, 0.9603, 0.1043], ["Hf", 0.598, 0.3456, 0.6228], ["Hf", 0.3476, 0.3744, 0.4973], ["O", 0.7339, 0.686, 0.4653], ["Dy", 0.3773, 0.8493, 0.2317], ["O", 0.1936, 0.9591, 0.9732], ["O", 0.1021, 0.9697, 0.7455], ["O", 0.4065, 0.9905, 0.3605], ["O", 0.8733, 0.4815, 0.3736], ["O", 0.209, 0.1889, 0.8449], ["O", 0.3264, 0.5524, 0.5245], ["Hf", 0.5439, 0.0113, 0.6682], ["Dy", 0.8881, 0.6052, 0.199], ["Dy", 0.3446, 0.6237, 0.0163], ["Dy", 0.05, 0.8867, 0.4203], ["O", 0.0727, 0.5441, 0.5028], ["O", 0.3077, 0.7683, 0.6882], ["O", 0.703, 0.259, 0.978], ["Hf", 0.4692, 0.6932, 0.757], ["O", 0.5302, 0.4266, 0.4688], ["Dy", 0.9301, 0.1139, 0.2295], ["Dy", 0.1178, 0.8292, 0.1133], ["O", 0.7342, 0.4644, 0.1139], ["O", 0.9897, 0.7121, 0.329], ["O", 0.3736, 0.0321, 0.6522], ["O", 0.7964, 0.973, 0.6703], ["O", 0.4848, 0.7308, 0.1168], ["O", 0.0084, 0.2252, 0.0742], ["O", 0.4031, 0.7388, 0.3911], ["Dy", 0.3398, 0.1002, 0.9947], ["Dy", 0.7409, 0.5834, 0.7897], ["O", 0.8396, 0.7595, 0.8447], ["O", 0.8724, 0.0081, 0.4046], ["O", 0.0748, 0.7356, 0.7701], ["Dy", 0.9334, 0.3784, 0.7354], ["O", 0.6241, 0.0243, 0.4971], ["O", 0.4202, 0.3324, 0.6637], ["Hf", 0.8627, 0.3373, 0.0343], ["O", 0.947, 0.2567, 0.5826], ["Dy", 0.1517, 0.3452, 0.1564], ["Hf", 0.559, 0.3267, 0.0527], ["O", 0.7297, 0.3939, 0.7213], ["O", 0.0696, 0.2123, 0.3143], ["O", 0.9715, 0.7148, 0.059], ["O", 0.883, 0.5639, 0.6538], ["O", 0.3542, 0.5662, 0.8148], ["Hf", 0.9428, 0.8624, 0.7356], ["O", 0.8762, 0.4778, 0.9034], ["Dy", 0.2033, 0.1248, 0.6542], ["O", 0.9065, 0.2304, 0.8687], ["Dy", 0.7412, 0.1015, 0.8621], ["O", 0.1958, 0.3026, 0.565], ["O", 0.2593, 0.1827, 0.1417], ["O", 0.1812, 0.9285, 0.2674], ["O", 0.1785, 0.0175, 0.495], ["O", 0.8148, 0.2605, 0.2068], ["Dy", 0.8023, 0.1374, 0.5476], ["Dy", 0.333, 0.8762, 0.5202], ["Hf", 0.9051, 0.6215, 0.4893], ["Dy", 0.2953, 0.3746, 0.8363], ["O", 0.9894, 0.4634, 0.1115], ["Dy", 0.5557, 0.8698, 0.9839], ["O", 0.7447, 0.7323, 0.109], ["O", 0.6148, 0.5711, 0.2909], ["O", 0.5925, 0.6855, 0.886], ["O", 0.6423, 0.1718, 0.6847], ["Dy", 0.1804, 0.6121, 0.6514], ["O", 0.5632, 0.0048, 0.8394], ["Dy", 0.5387, 0.1321, 0.3571], ["O", 0.2507, 0.6959, 0.1858]]}, "run_times": ["r²SCAN and HSE06 on the channel's crystal in our DFT code (4 atoms): 11 s on 16 vCPUs (Intel Xeon).", "melt, quench and vibrations of the glass with PET-MAD, 6 runs (98 atoms): 1,525 to 2,389 s each on 4 vCPUs (AMD EPYC).", "r²SCAN relaxation of the glass in our DFT code, 6 runs (98 atoms): 122 to 829 s each on 16 vCPUs (AMD EPYC).", "levels of the glass in our DFT code, once with HSE06 and twice with dielectric-dependent PBE0, 6 runs (98 atoms): 315 to 816 s each on 16 vCPUs (AMD EPYC, Intel Xeon).", "melt and quench of the insulator on the channel with PET-MAD, 10 runs (283 atoms): 979 to 1,652 s each on 16 vCPUs (AMD EPYC, Intel Xeon).", "r²SCAN relaxation of the stack in our DFT code, 10 runs (373 atoms): 483 to 778 s each on 16 vCPUs (Intel Xeon)."]}